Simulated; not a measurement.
{"series": "Loss of a proton from Ti(IV) with 1 × acetate, at a net charge of q", "what_changes": "the net charge q, by protons", "about": "These values are gathered from the members' own records, and the series may have further members that aren't given here. A pair of members is compared in the methods that have both. The methods disagree on it if two put it in opposite orders, each by more than any stated margin, and it's otherwise too close to tell if one is within that margin. Signs are counted likewise. A percentage is null where the mean size is within the margin. Agreement between methods doesn't show that they're right.", "quantities": [{"quantity": "pKa, with 12 outer waters", "methods_and_checks": ["Single points in def2-TZVPD and SMD water, with any CCSD(T) in a local approximation (DLPNO) and near its basis limit, on B3LYP-D4's structures and vibrations of the lowest forms that a learned potential proposed, at 25 °C. Any CCSD(T) has ωB97M-V's outer waters. All methods share their arrangements, which scatter by about 6 kJ/mol a solute, so small differences between members may be chance. Against 183 pKa values of complexes and oxoacids that were measured, or follow from measured constants, ωB97M-V's values with 12 outer waters were 1.6 powers of ten off on average (26% of their mean size), with a mean error of −0.3. The other methods' average misses were: PBE0-D3(BJ) 2.2, r²SCAN-D4 2.6, CCSD(T) 2.1 (on 81). Between like-charged cases that differ only in the ion or the ligand, the 1548 changes were off by 55% of their measured mean size, and 90% of the 1221 of a power of ten or more had the right sign. Within one oxidation state, the 563 changes were off by 80% of their measured mean size, and 85% of the 362 of a power of ten or more had the right sign. The check of ωB97M-V, whose marks were 2 powers of ten, 50% and 85%, was missed. ", "The local approximation can err more for a metal's oxo ions than for other species. On seven such reactions it was within 0.04 eV of canonical CCSD(T) for four, and off by 1.0, 2.2 and 2.3 powers of ten for the rest, the last being for HMnO₄'s pKa with no outer waters, which it puts at −2.0 against the canonical −4.3 (about 50% off)."], "members": [{"member": "q = +2", "note": "[TiO(C₂H₄O₂)(H₂O)₄]²⁺ ⇌ [TiO(C₂H₃O₂)(H₂O)₄]⁺ + H⁺.", "ωB97M-V": -2.5, "PBE0-D3(BJ)": -1.4, "r²SCAN-D4": -3.6, "CCSD(T)": -2.2}, {"member": "q = 0", "note": "[Ti(C₂H₃O₂)(OH)₃(H₂O)] + H₂O ⇌ [TiO(C₂H₃O₂)(OH)₂(H₂O)₂]⁻ + H⁺.", "ωB97M-V": 7.4, "PBE0-D3(BJ)": 7.4, "r²SCAN-D4": 6.4}]}, {"quantity": "pKa, with no outer waters", "methods_and_checks": ["Single points in def2-TZVPD and SMD water, with any CCSD(T) in a local approximation (DLPNO) and near its basis limit, on B3LYP-D4's structures and vibrations of the lowest forms that a learned potential proposed, at 25 °C. Each species' form was chosen by ωB97M-V, allowing for outer waters, and so needn't be its lowest without them, or in another method. Against 184 pKa values of complexes and oxoacids that were measured, or follow from measured constants, ωB97M-V's values with no outer waters were 3.7 powers of ten off on average (61% of their mean size), with a mean error of −1.6. The other methods' average misses were: PBE0-D3(BJ) 3.7, r²SCAN-D4 3.6, LC-ωPBE-D3(BJ) 3.8, CCSD(T) 4.3 (on 98). Between like-charged cases that differ only in the ion or the ligand, the 1583 changes were off by 91% of their measured mean size, and 87% of the 1256 of a power of ten or more had the right sign. Within one oxidation state, the 564 changes were off by 118% of their measured mean size, and 85% of the 363 of a power of ten or more had the right sign. The check of ωB97M-V, whose marks were 2 powers of ten, 50% and 85%, was missed. ", "The local approximation can err more for a metal's oxo ions than for other species. On seven such reactions it was within 0.04 eV of canonical CCSD(T) for four, and off by 1.0, 2.2 and 2.3 powers of ten for the rest, the last being for HMnO₄'s pKa with no outer waters, which it puts at −2.0 against the canonical −4.3 (about 50% off)."], "members": [{"member": "q = +2", "note": "[TiO(C₂H₄O₂)(H₂O)₄]²⁺ ⇌ [TiO(C₂H₃O₂)(H₂O)₄]⁺ + H⁺.", "ωB97M-V": -7.7, "PBE0-D3(BJ)": -4.8, "r²SCAN-D4": -7.8, "LC-ωPBE-D3(BJ)": -4.3, "CCSD(T)": -5.8}, {"member": "q = 0", "note": "[Ti(C₂H₃O₂)(OH)₃(H₂O)] + H₂O ⇌ [TiO(C₂H₃O₂)(OH)₂(H₂O)₂]⁻ + H⁺.", "ωB97M-V": 8.1, "PBE0-D3(BJ)": 10.8, "r²SCAN-D4": 9.7, "LC-ωPBE-D3(BJ)": 10.8}]}]}